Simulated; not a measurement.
{"formula": "Ta2V3Si", "space_group": "P6_3/mmc", "property": "Bader charges", "method": {"name": "r²SCAN, with Bader's analysis of the density", "program": "our DFT code", "known_error": "In our tests on over 100 crystals, our DFT code's and VASP's mean charges of an element differed by 0.01 e in the median, and by about 0.3 e at most, in perchlorates, where our DFT code's match a calculation with all the electrons."}, "notes": ["A Bader charge is not an oxidation state: in a salt it's usually smaller, and in an alloy it also counts how the atoms share the space.", "Our own script averages the atoms' charges, and gives any maximum of the density on a bond between two like atoms of a non-metal or metalloid to those atoms.", "Electrons between the atoms, as in an electride, count as an atom's unless the density has a maximum there.", "The values leave out spin–orbit coupling."], "structure": {"cell": {"a": 4.915, "c": 8.349}, "sites": [["Ta", "4f", "1/3", "2/3", 0.0616], ["V", "6h", 0.8292, 0.6584, 0.25], ["Si", "2a", 0, 0, 0]], "relaxed_in": "r²SCAN", "starting_structure": "a calculated one from the Materials Project"}, "values": {"mean_charges_e": {"Ta": 0.42, "V": 0.17, "Si": -1.36}, "mean_basin_volumes_Å3": {"Ta": 16.9, "V": 12.1, "Si": 17.3}}, "ground_state": {"method": "r²SCAN", "program": "our DFT code", "energy_above_hull_meV_per_atom": 36, "magnetic_order": "none"}, "run_times": {"this_property": ["Our DFT code, r²SCAN single point with Bader charges (12 atoms, 600 k-points): 27 s on 4 vCPUs (AMD EPYC)."]}}